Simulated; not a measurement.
{"formula": "La3Ag2Ga", "space_group": "P-3m1", "property": "electric field gradients and quadrupole couplings", "method": {"name": "r²SCAN", "program": "dft", "known_error": "In our tests on 74 crystals, none a known magnet or with a U, 83 quadrupole couplings lay typically 10% from the measured ones, but small ones can be far off, and in four salts with nearly degenerate d orbitals Fe's Mössbauer splittings were mostly 1.6 to 3 times too large."}, "notes": ["The gradients are for atoms at rest. Vzz is the tensor's principal value of largest size. A coupling is the size of eQVzz/h, for the isotope's tabulated quadrupole moment Q (Stone, IAEA, INDC(NDS)-0833, 2021). A site's number counts its element's sites in the structure's order.", "The gradients are those of the magnetic state, whose order, uneven filling of the orbitals or slight distortion can give a site a gradient or an asymmetry that the structure's symmetry forbids. Where it makes a site's atoms differ, the largest is given. An NQR line leaves out the hyperfine field of that order, which would split it."], "caution": "Some of these results are doubtful; see the notes after them.", "structure": {"cell": {"a": 5.38, "c": 13.201}, "sites": [["La", "2c", 0, 0, 0.2477], ["La", "2d", "1/3", "2/3", 0.0834], ["La", "2d", "1/3", "2/3", 0.5868], ["Ag", "1a", 0, 0, 0], ["Ag", "1b", 0, 0, 0.5], ["Ag", "2d", "1/3", "2/3", 0.3362], ["Ga", "2d", "1/3", "2/3", 0.8341]], "relaxed_in": "r²SCAN", "starting_structure": "a calculated one from the Alexandria database"}, "values": {"sites": {"La1": {"Vzz_1e21_V_per_m2": 2.35, "asymmetry": 0.0, "isotope": "139La", "quadrupole_coupling_size_MHz": 11.7, "highest_NQR_line_MHz": 2.51}, "La2": {"Vzz_1e21_V_per_m2": null}, "La3": {"Vzz_1e21_V_per_m2": -2.79, "asymmetry": 0.0, "isotope": "139La", "quadrupole_coupling_size_MHz": 13.9, "highest_NQR_line_MHz": 2.98}, "Ag1": {"Vzz_1e21_V_per_m2": 0.3, "asymmetry": 0.0}, "Ag2": {"Vzz_1e21_V_per_m2": null}, "Ag3": {"Vzz_1e21_V_per_m2": -0.44, "asymmetry": 0.0}, "Ga": {"Vzz_1e21_V_per_m2": -0.32, "asymmetry": 0.0, "Vzz_axis": "along c (towards a neighbouring La)", "isotope": "69Ga", "quadrupole_coupling_size_MHz": 1.32, "highest_NQR_line_MHz": 0.66}}}, "ground_state": {"method": "r²SCAN", "program": "dft", "energy_above_hull_meV_per_atom": 19, "magnetic_order": "ferromagnetic", "kind_of_order_is_decided_in_this_method": false}, "notes_on_the_results": {"notes": ["In 10²¹ V/m², Vzz comes out as −0.02 (asymmetry 0.00) at La2 and +0.08 (asymmetry 0.00) at Ag2. That isn't given as a value, since it changes much with the k-points.", "By Löwdin's projections, Ga's p orbital along the axis of Vzz holds 0.83 electrons, and the two across it 0.82 each on average. These counts move charge from anions to cations, so they compare only between sites with like neighbours, and to about 0.03 electron. In our tests an imbalance of under 0.2 electron followed the gradient poorly.", "At La1, La3, Ag1 and Ag3, a coarser mesh of k-points may change the gradient by up to a quarter, or by 0.04 × 10²¹ V/m² where it is small.", "The remaining notes are on the crystal's structure and ground state.", "The magnetic order is undecided, since the lowest states are too close to rank with confidence. DFT often gives a metal weak moments that the real one lacks, so this one's may not be real."]}, "run_times": {"this_property": ["r²SCAN single point with electric field gradients, 2 runs (12 atoms, spin-polarised): 28 s (243 k-points) and 91 s (576 k-points) on 16 vCPUs (Intel Xeon).", "r²SCAN single point (12 atoms, 243 k-points, spin-polarised): 70 s on 16 vCPUs (Intel Xeon).", "Together these used 50 vCPU-minutes."]}}